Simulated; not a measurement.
{"formula": "ZnSc2VO6", "space_group": "P1", "property": "spontaneous polarisation and its reversal", "method": {"name": "r²SCAN+U (U = 1 eV on V), by the Berry phase along a path from a relaxed non-polar structure, at 0 K", "program": "The DFT code, with our own scripts for that structure, the path, the branch and the barrier", "known_error": "In our tests on 22 ferroelectric phases, the polarisation at 0 K was typically 28% from the one measured at finite temperature and usually too high, by half or more in all five with barriers under 5 meV per atom. At worst it was 6.6 times the measured one in SrBi₂Ta₂O₉ and 3.5 times in Sn₂P₂S₆, or 1.9 and 2.3 times other published values, which we took up only after seeing those misses. No measurement tests the barrier or the field."}, "notes": ["The polarisation is the change from the reference, a non-polar structure halfway to the reversed crystal, on the one branch that the Berry phase follows over 10 points of a path from there to the crystal, which are interpolated and not relaxed. It is the charge that this route carries, and one that moves other atoms, or turns whole molecules, can give another size or the opposite sign.", "The components add as vectors along the cell's oblique axes, and so aren't projections.", "The shifts of the crystal's sites run from the reference to the crystal, and are measured from the mean of the O atoms.", "References were sought only in the crystal's primitive cell. An antipolar order that needs a larger cell wasn't tried, and could lie far lower, even below the crystal.", "The remaining notes are on the crystal's structure and ground state.", "r²SCAN+U can choose the wrong magnetic order, or give one to a crystal that really has none.", "A U can give moments to a compound with one d electron that really has none, as it does the metal SrVO₃, and VO₂, whose ions really pair."], "caution": "Some of these results are doubtful; see the notes after them.", "structure": {"cell": {"a": 5.155, "b": 5.199, "c": 5.548, "alpha": 91.34, "beta": 117.37, "gamma": 119.05}, "sites": [["Zn", "1a", 0, 0, 0], ["Sc", "1a", 0.4538, 0.2141, 0.6668], ["Sc", "1a", 0.467, 0.7329, 0.1753], ["V", "1a", 0.0479, 0.5213, 0.5556], ["O", "1a", 0.2429, 0.7928, 0.3738], ["O", "1a", 0.2501, 0.9145, 0.8585], ["O", "1a", 0.5307, 0.6151, 0.8437], ["O", "1a", 0.6171, 0.4392, 0.3787], ["O", "1a", 0.9596, 0.3259, 0.8484], ["O", "1a", 0.9642, 0.1485, 0.358]], "relaxed_in": "r²SCAN+U (U = 1 eV on V)", "starting_structure": "a calculated one from the Alexandria database"}, "values": {"spontaneous_polarisation_μC_per_cm2": 115, "switching_barrier_upper_bound_meV_per_atom": 164, "polar_well_depth_upper_bound_meV_per_atom": null, "ideal_switching_field_upper_bound_MV_per_cm": null, "its_components_along_the_axes_μC_per_cm2": {"a": -99.4, "b": -42.9, "c": -136}, "quanta_between_branches_μC_per_cm2": {"a": 75.5, "b": 76.1, "c": 81.2}, "shifts_along_the_polarisation_Å": {"Zn": 0.52, "Sc1": 1.46, "Sc2": 0.3, "V": 0.26, "O1": -0.15, "O2": 0.09, "O3": 0.11, "O4": -0.1, "O5": 0.15, "O6": -0.1}, "reference_band_gap_eV": 1.18, "reference_energy_above_the_crystal_meV_per_atom": null, "reference_structure": {"space_group": "P-1", "cell": {"a": 5.284, "b": 5.295, "c": 5.427, "alpha": 62.03, "beta": 61.52, "gamma": 60.23}, "sites": [["Zn", "1a", 0, 0, 0], ["Sc", "2i", 0.2879, 0.2869, 0.129], ["V", "1h", 0.5, 0.5, 0.5], ["O", "2i", 0.1326, 0.3874, 0.7692], ["O", "2i", 0.2886, 0.8671, 0.2324], ["O", "2i", 0.3963, 0.7039, 0.7577]]}}, "ground_state": {"method": "r²SCAN+U", "program": "dft", "energy_above_hull_meV_per_atom": 45, "magnetic_order": "ferromagnetic"}, "notes_on_the_results": {"notes": ["Relaxed with its symmetry held, the reference came out 81.2 meV per atom above the crystal. It is given with its own axes, origin and order of sites.", "The path has a hump, 49% of the way from the crystal to the reference. It may be far smaller or absent on a better path, and another route could be easier. Without the hump, the barrier would be the reference's own height.", "The ideal field, which is too unsure to be given as a value, came out as at most 80.7 MV/cm, from the path's steepest slope of the energy against the polarisation, with the whole crystal turning over at once. Real crystals switch at far lower fields, by moving the walls between domains, if they don't break down first.", "The path has a gap at every point that was calculated.", "With a U this crystal's electrons have several states, which weren't searched again in the reference. That could therefore lie lower, so its energy, the well's depth and the field aren't given as values. Where a reference slides back into the crystal, it is relaxed again from a symmetric filling of the orbitals, which can leave it tens of meV per atom too high."]}, "run_times": {"this_property": ["r²SCAN+U relaxation, 2 runs (10 atoms, spin-polarised): 16 s (100 k-points, 11 steps) and 30 s (7×7×7 k-mesh, 2 steps) on 16 vCPUs.", "r²SCAN+U single point with band energies, 3 runs (10 atoms, 7×7×7 k-mesh, spin-polarised): from 13 s (bands at 15 k-points) to 23 s (bands at 37 k-points) on 16 vCPUs, summing to 50 s.", "r²SCAN+U single point with Berry-phase polarisation, 12 runs (10 atoms, 7×7×7 k-mesh, spin-polarised): 13 s to 2.3 min each on 16 vCPUs, summing to 10 min.", "Together these used 3.2 vCPU-hours."]}}